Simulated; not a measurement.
{"formula": "KYb(SO4)2", "space_group": "P-1", "property": "effective masses", "method": {"name": "r²SCAN without spin–orbit coupling or phonons, as the bare bands' conductivity masses, averaged over each edge's carriers at 300 K", "program": "The DFT code and BoltzTraP2 26.3.1"}, "notes": ["A carrier's mass is the harmonic mean over directions.", "The distance to the next band is the least at one k-point, among the states within 0.1 eV of the edge.", "A density-of-states mass is that of one band with both spins which would hold as many carriers.", "Spin–orbit coupling on its heavy atoms can change the masses markedly.", "The moments are held in their order, which a real crystal may have lost at 300 K. Another order, even of nearly the same energy, can halve or double a heavy mass.", "Values are capped at 50 mₑ. A heavier mass is only rough, and the interpolation's noise can make it far too light.", "Coordinates of k are in the reciprocal axes of the conventional cell.", "The remaining notes are on the crystal's structure and ground state.", "r²SCAN binds trivalent Yb too weakly, by about 0.6 eV for each Yb atom beyond its usual error, and divalent YbCl₂ by 0.4, in our tests against measurement. It also puts Yb's filled 4f levels too high, which narrows the gap of a compound of divalent Yb or closes it.", "Beside the open 4f shell of trivalent Ce, Eu or Yb, the gap in r²SCAN usually opens at the 4f levels, and was 4 to 8 times too narrow in our tests on five oxides.", "r²SCAN can choose the wrong magnetic order, or give one to a crystal that really has none."], "caution": "Some of these results are doubtful; see the notes after them.", "structure": {"cell": {"a": 5.41, "b": 6.777, "c": 8.646, "alpha": 98.14, "beta": 93.23, "gamma": 89.09}, "sites": [["K", "2i", 0.2595, 0.3358, 0.2935], ["Yb", "2i", 0.2114, 0.1963, 0.7731], ["S", "2i", 0.2532, 0.8229, 0.4331], ["S", "2i", 0.2566, 0.7278, 0.9493], ["O", "2i", 0.039, 0.6852, 0.4266], ["O", "2i", 0.0792, 0.6883, 0.0647], ["O", "2i", 0.1744, 0.9673, 0.327], ["O", "2i", 0.1926, 0.9183, 0.894], ["O", "2i", 0.244, 0.5655, 0.8159], ["O", "2i", 0.312, 0.9187, 0.5936], ["O", "2i", 0.4735, 0.7068, 0.3762], ["O", "2i", 0.4892, 0.2625, 0.9773]], "relaxed_in": "r²SCAN", "starting_structure": "a guess, made by putting other elements into another crystal's structure, and relaxing or resizing it with learned potentials"}, "values": {"electron_mass_mₑ": 42, "electron_masses_by_direction_mₑ": {"at 11° from a": 21, "at 12° from [011]": "over 50", "at 10° from [01−1]": "over 50"}, "electron_density_of_states_mass_mₑ": 12, "effective_density_of_conduction_states_at_300_K_per_cm3": 1.1e+21, "conduction_bottom_at": "zone-boundary point k = (0.5, 0.5, 0)", "distance_to_the_next_conduction_band_of_its_spin_eV": 0.0, "distance_to_the_conduction_bottom_of_the_other_spin_eV": "over 5", "hole_mass_mₑ": 9.7, "hole_masses_by_direction_mₑ": {"along b": 3.7, "at 17° from [101]": 42, "at 12° from [10−1]": "over 50"}, "hole_density_of_states_mass_mₑ": 7.7, "effective_density_of_valence_states_at_300_K_per_cm3": 5.4e+20, "valence_top_at": "zone-boundary point k = (0, 0, 0.5)", "distance_to_the_next_valence_band_of_its_spin_eV": 0.08, "distance_to_the_valence_top_of_the_other_spin_eV": 0.03}, "ground_state": {"method": "r²SCAN", "program": "dft", "energy_above_hull_meV_per_atom": 0, "magnetic_order": "ferromagnetic", "kind_of_order_is_decided_in_this_method": false}, "notes_on_the_results": {"notes": ["Electrons, whose edge lies at the zone-boundary point k = (0.5, 0.5, 0): 21.0 mₑ at 11° from a, 61 at 12° from [011] and 150 at 10° from [01−1], with a harmonic mean of 42.4. Their density-of-states mass, that of one band with both spins which would hold as many carriers as all their valleys do, is 12.4 mₑ. At the edge's own wavevector, the next band of its spin lies 0.08 eV higher. Among the states within 0.1 eV of the edge, that vertical distance falls to zero. The other spin's edge lies about 6.02 eV higher.", "Holes, whose edge lies at the zone-boundary point k = (0, 0, 0.5): 3.72 mₑ along b, 42.0 at 17° from [101] and 57 at 12° from [10−1], with a harmonic mean of 9.68. Their density-of-states mass, that of one band with both spins which would hold as many carriers as all their valleys do, is 7.70 mₑ. At the edge's own wavevector, the next band of its spin lies 0.20 eV lower. Among the states within 0.1 eV of the edge, that vertical distance falls to about 0.08 eV. The other spin's edge lies about 0.03 eV lower.", "The gap of these bands, 0.65 eV, is well under HSE06's, 4.04, so their edges may be other states than the real ones, or have other shapes.", "The remaining notes are on the crystal's structure and ground state.", "The magnetic order is undecided, since the lowest states are too close to rank with confidence."], "on_the_method": {"known_error": "We have no test on magnets or on bands as narrow as its electrons' and holes', whose masses depend strongly on the functional, and whose real carriers often hop as small polarons."}}, "run_times": {"this_property": ["r²SCAN single point with band energies, 4 runs (24 atoms, 144 k-points, spin-polarised): from 71 s to 2.1 min (both of those: bands at 320 k-points) on 16 vCPUs (Intel Xeon), summing to 6.6 min.", "BoltzTraP2, band interpolation and Boltzmann transport (24 atoms, 19 bands, 347 irreducible k-points): 5 s on 4 vCPUs (AMD EPYC).", "Together these used 1.8 vCPU-hours."]}}